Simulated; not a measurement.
{"material": "Cu₂As on InAlP₂(110)", "family": "metallic compounds on III–V and II–VI semiconductors", "design": {"semiconductor": "InAlP2", "face": "(110)", "contact": "Cu2As"}, "name": "Cu₂As on InAlP₂(110)", "semiconductor": "InAlP2", "semiconductor_face": "(110)", "contact": "Cu2As", "contact_structure": "relaxed from COD 1527863", "contact_space_group": "P4/nmm", "spin": "none, so any magnetic order is left out", "terminating_element": null, "segregated_element": null, "method": "Periodic cells of alternating semiconductor and contact, each with two interfaces and its own orientation of the contact, which takes the strain. The learned potential PET-MAD chose each cell's endings and arrangement. Our DFT code then relaxed all but the semiconductor's middle in r²SCAN (PAW, 480 eV). A barrier joins r²SCAN's Fermi level to the bulk's HSE06 band edges through the electrostatic potential in that middle, with spin–orbit coupling in the valence edge. It and the interface energy are means of the cell's two interfaces. The interface energy is against the bulk semiconductor and the strained contact, whose strain energy is the learned potential's, at the chemical potentials given, which are in the middle of any range that is left free, and against the pure element for any added atoms. That with no reservoir has each cell at the potentials that favour it least, of those that the two crystals allow with the difference between the two mixed elements held as given. A relaxation has settled once its forces are under 0.12 eV/Å and the next step promises under 0.03 eV, or once they are under 0.35 eV/Å and two steps have gained under 0.03 eV.", "check_against_measurements": {"summary": "This method failed its comparison with measurements on such contacts. Against 47 published barriers of cleanly laid contacts on III–V crystals, nearly all pure metals and two on an antimony-covered face, it was 0.30 eV off (root mean square), and 0.19 eV too low on average. The difference between two contacts on one crystal was 0.22 eV off, which is worse than the 0.17 eV of predicting none, though the difference between two semiconductors under one metal did beat that. These compounds, the ordered alloys and interface energies are unchecked. So these values are this method's, and aren't known to be a real contact's.", "properties": {}}, "notes": ["arsenic's chemical potential is against its layers as r²SCAN relaxed them, which lie much further apart than in grey arsenic", "every interface is clean and at 0 K; the search lets the outer 3 to 4 Å of each crystal mix, which for a reactive metal can take up most or all of the contact, as that may be only 11 Å thick", "the search is short and can miss the lowest arrangement, and the barriers have no image lowering or band bending", "the k-mesh is shifted to leave out the zone's centre, so states at a band's very edge aren't sampled; a negative barrier means that the Fermi level lies in the band, and its size is rough", "VASP supplied the band edges' small steps from the k-mesh to the true extrema, and the spin–orbit shift", "the two mixed elements' chemical potentials differ as the energies of formation of InP and AlP do, or as nearly as the contact allows", "InAlP₂ is an ordered crystal, which stands for the alloy with equal parts"], "electron_barrier_eV": 1.24, "hole_barrier_eV": 0.99, "hse06_band_gap_eV": 2.23, "interface_energy_J_per_m2": 0.53, "interface_energy_with_no_reservoir_J_per_m2": 0.53, "values_are": "means over the cells", "cells_without_a_result": 0, "barrier_standard_error_eV": 0.07, "barrier_standard_error_is": "from the 0.14 eV by which such a contact's cells usually scatter", "chemical_potentials_against_the_elements_eV": {"In": -0.36, "Al": -1.1, "P": -0.36, "Cu": 0.01, "As": 0.01}, "cells": [{"contact_face": "(100)", "contact_strains_percent": [6.1, -3.0], "area_angstrom2": 45.7, "formula": "Al14As16Cu31In14P28", "electron_barrier_eV": 1.31, "hole_barrier_eV": 0.92, "interface_energy_J_per_m2": 0.33, "rough_electron_barriers_at_the_semiconductors_upper_and_lower_faces_from_the_field_in_its_middle_eV": [1.19, 1.44], "k_mesh": [4, 4, 1], "largest_force_eV_per_angstrom": 0.075, "relaxation_settled": true, "thickest_mixed_layer_angstrom": 0.0, "contact_atoms": 47, "contact_atoms_over_3.6_angstrom_from_the_semiconductors": 37, "structure_from_the_learned_potential": {"lattice_angstrom": [[4.012, 5.692, 0.0], [-4.012, 5.692, 0.0], [-3.938, 0.091, 43.439]], "species": ["Cu", "Cu", "As", "As", "Cu", "Cu", "Cu", "As", "Cu", "As", "Cu", "P", "In", "P", "In", "P", "P", "Al", "Al", "In", "In", "P", "P", "Al", "P", "Al", "P", "In", "In", "P", "P", "Al", "P", "Al", "P", "In", "In", "P", "P", "Al", "P", "Al", "P", "In", "In", "P", "P", "Al", "P", "Al", "P", "P", "P", "In", "In", "Al", "Al", "P", "P", "P", "P", "In", "In", "Al", "Al", "P", "P", "Cu", "Cu", "As", "As", "Cu", "Cu", "Cu", "Cu", "Cu", "Cu", "As", "As", "As", "As", "Cu", "Cu", "Cu", "Cu", "As", "As", "Cu", "Cu", "Cu", "Cu", "As", "As", "Cu", "Cu", "Cu", "Cu", "As", "As", "Cu", "Cu", "Cu", "Cu"], "cartesian_positions_angstrom": [[-1.966, 5.379, -16.044], [2.05, 5.729, -16.072], [-0.077, 9.722, -15.959], [0.146, 4.031, -15.95], [0.319, 1.633, -15.799], [2.048, 8.447, -15.947], [-0.211, 7.33, -15.724], [-1.992, 6.944, -14.121], [-0.02, 11.265, -14.044], [2.0, 7.0, -14.069], [0.024, 5.549, -14.02], [-0.002, 10.162, -12.079], [-1.992, 8.619, -12.025], [0.02, 4.453, -12.062], [2.009, 8.663, -11.977], [-1.996, 6.99, -10.056], [2.011, 6.998, -10.042], [0.002, 11.395, -10.059], [0.01, 5.699, -10.052], [-2.002, 8.54, -8.045], [2.008, 8.547, -8.034], [0.001, 10.106, -8.032], [0.006, 4.41, -8.027], [-4.012, 5.692, -6.018], [-2.006, 6.986, -6.018], [0.0, 5.692, -6.018], [2.006, 6.986, -6.018], [2.006, 2.846, -4.012], [-2.006, 2.846, -4.012], [0.0, 10.09, -4.012], [0.0, 4.398, -4.012], [-4.012, 5.692, -2.006], [-2.006, 6.986, -2.006], [0.0, 5.692, -2.006], [2.006, 6.986, -2.006], [2.006, 2.846, 0.0], [-2.006, 2.846, 0.0], [0.0, 10.09, 0.0], [0.0, 4.398, 0.0], [-4.012, 5.692, 2.006], [-2.006, 6.986, 2.006], [0.0, 5.692, 2.006], [2.006, 6.986, 2.006], [2.006, 2.846, 4.012], [-2.006, 2.846, 4.012], [0.0, 10.09, 4.012], [0.0, 4.398, 4.012], [-4.012, 5.692, 6.018], [-2.006, 6.986, 6.018], [0.0, 5.692, 6.018], [2.006, 6.986, 6.018], [-0.002, 10.082, 8.015], [-0.003, 4.39, 8.015], [2.002, 8.528, 8.042], [-2.009, 8.528, 8.041], [-0.005, 11.372, 10.018], [-0.005, 5.68, 10.017], [-2.01, 6.972, 10.057], [2.002, 6.971, 10.058], [-0.006, 4.38, 12.007], [-0.004, 10.073, 12.008], [-2.01, 8.537, 12.075], [2.002, 8.534, 12.077], [-0.013, 5.683, 14.0], [-0.011, 11.376, 14.001], [-2.018, 6.994, 14.115], [1.993, 6.99, 14.117], [2.011, 8.4, 15.874], [-2.0, 8.411, 15.868], [0.024, 9.841, 15.973], [0.02, 4.148, 15.97], [2.046, 5.751, 16.16], [-1.966, 5.751, 16.152], [0.087, 11.333, 17.891], [0.086, 5.638, 17.89], [2.176, 3.966, 17.998], [-1.841, 3.961, 17.991], [-1.952, 7.244, 18.089], [2.06, 7.237, 18.103], [0.126, 4.039, 19.855], [0.119, 9.729, 19.859], [-1.906, 5.612, 19.886], [2.109, 5.602, 19.921], [0.067, 1.64, 19.704], [0.057, 7.332, 19.699], [-1.872, 7.225, 21.74], [2.141, 7.245, 21.754], [0.126, 11.344, 21.73], [0.125, 5.655, 21.726], [2.141, 3.921, 21.804], [-1.866, 3.916, 21.694], [0.125, 4.047, 23.635], [0.114, 9.741, 23.646], [-1.889, 5.531, 23.596], [2.119, 5.704, 23.596], [0.156, 1.642, 23.643], [0.069, 7.337, 23.642], [-1.899, 7.243, 25.334], [2.111, 7.219, 25.54], [0.111, 11.372, 25.573], [0.105, 5.666, 25.556], [2.128, 3.97, 25.313], [-1.897, 3.936, 25.723]]}, "structure_relaxed_in_r2scan": {"lattice_angstrom": [[4.012, 5.692, 0.0], [-4.012, 5.692, 0.0], [-3.927, 0.067, 43.444]], "species": ["Cu", "Cu", "As", "As", "Cu", "Cu", "Cu", "As", "Cu", "As", "Cu", "P", "In", "P", "In", "P", "P", "Al", "Al", "In", "In", "P", "P", "Al", "P", "Al", "P", "In", "In", "P", "P", "Al", "P", "Al", "P", "In", "In", "P", "P", "Al", "P", "Al", "P", "In", "In", "P", "P", "Al", "P", "Al", "P", "P", "P", "In", "In", "Al", "Al", "P", "P", "P", "P", "In", "In", "Al", "Al", "P", "P", "Cu", "Cu", "As", "As", "Cu", "Cu", "Cu", "Cu", "Cu", "Cu", "As", "As", "As", "As", "Cu", "Cu", "Cu", "Cu", "As", "As", "Cu", "Cu", "Cu", "Cu", "As", "As", "Cu", "Cu", "Cu", "Cu", "As", "As", "Cu", "Cu", "Cu", "Cu"], "cartesian_positions_angstrom": [[-1.982, 5.48, -16.114], [2.03, 5.702, -16.071], [-0.093, 9.717, -15.963], [0.141, 4.024, -15.962], [0.185, 1.642, -15.644], [2.029, 8.532, -15.919], [-0.14, 7.338, -15.63], [-1.985, 6.923, -14.11], [0.003, 11.21, -14.002], [2.03, 6.992, -14.069], [0.038, 5.52, -14.0], [0.002, 10.126, -12.051], [-1.995, 8.607, -12.021], [0.02, 4.435, -12.049], [2.016, 8.648, -11.951], [-1.999, 6.985, -10.058], [2.013, 6.984, -10.04], [0.007, 11.386, -10.043], [0.006, 5.695, -10.042], [-2.002, 8.533, -8.04], [2.009, 8.539, -8.029], [0.002, 10.095, -8.029], [0.005, 4.402, -8.028], [-4.012, 5.692, -6.018], [-2.006, 6.986, -6.018], [0.0, 5.692, -6.018], [2.006, 6.986, -6.018], [2.006, 2.846, -4.012], [-2.006, 2.846, -4.012], [0.0, 10.09, -4.012], [0.0, 4.398, -4.012], [-4.012, 5.692, -2.006], [-2.006, 6.986, -2.006], [0.0, 5.692, -2.006], [2.006, 6.986, -2.006], [2.006, 2.846, 0.0], [-2.006, 2.846, 0.0], [0.0, 10.09, 0.0], [0.0, 4.398, 0.0], [-4.012, 5.692, 2.006], [-2.006, 6.986, 2.006], [0.0, 5.692, 2.006], [2.006, 6.986, 2.006], [2.006, 2.846, 4.012], [-2.006, 2.846, 4.012], [0.0, 10.09, 4.012], [0.0, 4.398, 4.012], [-4.012, 5.692, 6.018], [-2.006, 6.986, 6.018], [0.0, 5.692, 6.018], [2.006, 6.986, 6.018], [0.001, 10.084, 8.02], [0.001, 4.392, 8.02], [2.006, 8.527, 8.033], [-2.005, 8.527, 8.032], [0.003, 11.377, 10.018], [0.003, 5.685, 10.018], [-2.003, 6.98, 10.05], [2.009, 6.98, 10.05], [0.009, 4.386, 12.017], [0.008, 10.078, 12.017], [-1.997, 8.538, 12.059], [2.015, 8.538, 12.06], [0.015, 5.695, 13.993], [0.016, 11.387, 13.993], [-1.99, 6.992, 14.098], [2.022, 6.992, 14.1], [2.039, 8.392, 15.858], [-1.973, 8.403, 15.847], [0.046, 9.84, 15.988], [0.042, 4.148, 15.989], [2.064, 5.738, 16.156], [-1.949, 5.75, 16.162], [0.075, 11.323, 17.906], [0.071, 5.634, 17.904], [2.072, 3.953, 18.013], [-1.937, 3.949, 18.016], [-1.924, 7.234, 18.089], [2.088, 7.223, 18.086], [0.088, 4.033, 19.866], [0.08, 9.725, 19.869], [-1.923, 5.64, 19.915], [2.089, 5.63, 19.921], [0.08, 1.657, 19.673], [0.084, 7.349, 19.673], [-1.899, 7.245, 21.799], [2.11, 7.254, 21.778], [0.109, 11.368, 21.731], [0.104, 5.673, 21.73], [2.116, 3.934, 21.766], [-1.901, 3.928, 21.708], [0.111, 4.036, 23.619], [0.124, 9.728, 23.62], [-1.891, 5.548, 23.608], [2.12, 5.661, 23.58], [0.126, 1.642, 23.661], [0.094, 7.333, 23.658], [-1.893, 7.223, 25.379], [2.121, 7.242, 25.47], [0.103, 11.359, 25.565], [0.124, 5.668, 25.564], [2.121, 3.951, 25.323], [-1.894, 3.937, 25.708]]}}, {"contact_face": "(001)", "contact_strains_percent": [6.1, 0.4], "area_angstrom2": 91.3, "formula": "Al24As36Cu71In28P52", "electron_barrier_eV": 1.17, "hole_barrier_eV": 1.06, "interface_energy_J_per_m2": 0.48, "rough_electron_barriers_at_the_semiconductors_upper_and_lower_faces_from_the_field_in_its_middle_eV": [1.04, 1.3], "k_mesh": [4, 2, 1], "largest_force_eV_per_angstrom": 0.069, "relaxation_settled": true, "thickest_mixed_layer_angstrom": 0.0, "contact_atoms": 107, "contact_atoms_over_3.6_angstrom_from_the_semiconductors": 88, "structure_from_the_learned_potential": {"lattice_angstrom": [[8.024, 0.0, 0.0], [0.0, 11.384, 0.0], [2.139, -1.814, 43.521]], "species": ["As", "As", "As", "As", "As", "As", "Cu", "Cu", "Cu", "Cu", "Cu", "Cu", "Cu", "Cu", "Cu", "Cu", "Cu", "Cu", "Cu", "As", "As", "Cu", "As", "As", "As", "As", "Cu", "Cu", "Cu", "In", "P", "In", "In", "In", "P", "P", "P", "P", "P", "Al", "Al", "P", "P", "Al", "Al", "In", "In", "In", "In", "P", "P", "P", "P", "Al", "P", "Al", "P", "Al", "P", "Al", "P", "In", "In", "In", "In", "P", "P", "P", "P", "Al", "P", "Al", "P", "Al", "P", "Al", "P", "In", "In", "In", "In", "P", "P", "P", "P", "Al", "P", "Al", "P", "Al", "P", "Al", "P", "In", "In", "In", "In", "P", "P", "P", "P", "Al", "P", "Al", "P", "Al", "P", "Al", "P", "P", "P", "P", "P", "In", "In", "In", "In", "Al", "Al", "P", "Al", "P", "Al", "P", "P", "P", "P", "P", "In", "P", "In", "In", "In", "Cu", "Cu", "Cu", "Cu", "As", "As", "As", "As", "Cu", "As", "As", "Cu", "Cu", "Cu", "Cu", "Cu", "Cu", "Cu", "Cu", "Cu", "Cu", "Cu", "Cu", "Cu", "As", "As", "As", "As", "As", "As", "Cu", "Cu", "Cu", "Cu", "Cu", "Cu", "Cu", "Cu", "Cu", "Cu", "Cu", "Cu", "As", "As", "As", "As", "As", "As", "Cu", "Cu", "Cu", "Cu", "Cu", "Cu", "Cu", "Cu", "Cu", "Cu", "Cu", "Cu", "As", "As", "As", "As", "As", "As", "Cu", "Cu", "Cu", "Cu", "Cu", "Cu", "Cu", "Cu", "Cu", "Cu", "Cu", "Cu"], "cartesian_positions_angstrom": [[3.803, 7.248, -17.835], [7.887, 6.867, -17.834], [4.086, 11.08, -17.65], [0.197, 10.879, -17.595], [7.67, 3.148, -17.675], [3.542, 3.248, -17.675], [5.891, 7.176, -16.556], [3.744, 5.231, -16.41], [1.82, 6.976, -16.453], [4.162, 9.237, -16.185], [8.083, 8.89, -16.26], [7.698, 5.0, -16.103], [5.643, 3.247, -16.151], [7.963, 1.405, -15.982], [3.812, 1.491, -15.964], [6.24, 10.816, -15.76], [2.092, 10.774, -15.758], [1.699, 3.386, -15.787], [3.971, 7.2, -14.901], [6.036, 8.699, -14.638], [2.022, 8.589, -14.683], [7.819, 7.066, -14.651], [5.589, 5.327, -14.747], [5.865, 1.503, -14.484], [1.886, 1.438, -14.359], [1.023, 5.161, -14.05], [7.897, 11.539, -13.84], [3.943, 11.436, -13.946], [3.357, 5.015, -13.918], [6.038, 2.753, -12.111], [0.107, 4.218, -12.069], [1.968, 8.803, -12.004], [2.055, 2.584, -11.924], [5.977, 8.808, -11.94], [7.986, 10.311, -11.958], [3.976, 10.316, -11.982], [3.99, 4.203, -11.947], [6.025, 6.958, -10.183], [2.019, 7.007, -10.182], [0.037, 5.682, -10.158], [4.003, 5.662, -10.111], [6.034, 1.328, -9.985], [2.004, 1.219, -9.844], [4.039, 11.405, -9.93], [7.999, 11.392, -9.909], [6.028, 8.464, -8.075], [2.014, 8.497, -8.072], [6.018, 2.897, -8.015], [2.004, 2.913, -7.989], [8.023, 4.464, -8.067], [4.012, 4.457, -8.029], [4.04, 10.036, -7.988], [8.017, 10.032, -7.975], [0.0, 0.0, -6.018], [6.018, 6.986, -6.018], [0.0, 5.692, -6.018], [6.018, 1.294, -6.018], [4.012, 0.0, -6.018], [2.006, 6.986, -6.018], [4.012, 5.692, -6.018], [2.006, 1.294, -6.018], [6.018, 8.538, -4.012], [6.018, 2.846, -4.012], [2.006, 8.538, -4.012], [2.006, 2.846, -4.012], [0.0, 10.09, -4.012], [0.0, 4.398, -4.012], [4.012, 10.09, -4.012], [4.012, 4.398, -4.012], [0.0, 0.0, -2.006], [6.018, 6.986, -2.006], [0.0, 5.692, -2.006], [6.018, 1.294, -2.006], [4.012, 0.0, -2.006], [2.006, 6.986, -2.006], [4.012, 5.692, -2.006], [2.006, 1.294, -2.006], [6.018, 8.538, 0.0], [6.018, 2.846, 0.0], [2.006, 8.538, 0.0], [2.006, 2.846, 0.0], [0.0, 10.09, 0.0], [0.0, 4.398, 0.0], [4.012, 10.09, 0.0], [4.012, 4.398, 0.0], [0.0, 0.0, 2.006], [6.018, 6.986, 2.006], [0.0, 5.692, 2.006], [6.018, 1.294, 2.006], [4.012, 0.0, 2.006], [2.006, 6.986, 2.006], [4.012, 5.692, 2.006], [2.006, 1.294, 2.006], [6.018, 8.538, 4.012], [6.018, 2.846, 4.012], [2.006, 8.538, 4.012], [2.006, 2.846, 4.012], [0.0, 10.09, 4.012], [0.0, 4.398, 4.012], [4.012, 10.09, 4.012], [4.012, 4.398, 4.012], [0.0, 0.0, 6.018], [6.018, 6.986, 6.018], [0.0, 5.692, 6.018], [6.018, 1.294, 6.018], [4.012, 0.0, 6.018], [2.006, 6.986, 6.018], [4.012, 5.692, 6.018], [2.006, 1.294, 6.018], [3.99, 10.02, 7.965], [0.026, 10.017, 7.969], [8.007, 4.447, 8.032], [4.007, 4.451, 8.068], [6.006, 2.898, 7.989], [1.991, 2.896, 8.02], [6.015, 8.505, 8.06], [2.01, 8.448, 8.08], [0.002, 11.37, 9.902], [3.975, 11.371, 9.895], [6.002, 1.203, 9.852], [7.982, 5.659, 10.098], [2.0, 1.302, 10.031], [4.057, 5.68, 10.136], [6.017, 7.035, 10.175], [2.0, 6.915, 10.17], [7.935, 4.231, 11.948], [-0.024, 10.251, 11.949], [3.904, 10.277, 11.948], [6.071, 2.532, 11.952], [4.176, 4.242, 12.049], [1.948, 8.621, 12.044], [5.935, 8.735, 12.094], [2.03, 2.956, 12.132], [1.895, 0.273, 12.302], [7.913, 11.432, 13.907], [7.35, 5.096, 13.925], [3.896, 11.44, 13.897], [5.027, 5.204, 14.05], [5.886, 1.425, 14.369], [1.877, 1.464, 14.494], [1.622, 5.471, 14.533], [3.835, 7.122, 14.658], [2.08, 8.787, 14.723], [6.08, 8.651, 14.727], [0.001, 7.268, 14.878], [5.678, 3.432, 15.737], [6.113, 10.832, 15.858], [7.812, 1.473, 15.972], [3.937, 1.362, 16.0], [2.205, 10.889, 16.04], [1.548, 3.433, 15.884], [3.664, 5.078, 16.129], [4.131, 8.958, 16.251], [0.172, 9.29, 16.189], [5.871, 6.966, 16.45], [7.83, 5.313, 16.4], [1.902, 7.025, 16.53], [3.722, 3.167, 17.596], [7.636, 3.287, 17.608], [4.227, 10.887, 17.678], [0.177, 11.093, 17.696], [3.908, 6.964, 17.835], [7.87, 7.334, 17.836], [2.182, 9.178, 17.902], [1.821, 4.864, 17.919], [1.756, 1.632, 17.724], [6.218, 9.238, 17.845], [5.642, 4.902, 17.851], [5.83, 1.5, 17.71], [7.738, 10.805, 20.06], [7.932, 7.1, 20.186], [8.431, 3.345, 19.887], [3.751, 10.848, 20.06], [3.804, 7.258, 20.186], [4.437, 3.335, 19.882], [1.597, 9.055, 20.21], [2.173, 5.315, 20.238], [2.133, 1.385, 20.129], [5.598, 9.063, 20.178], [6.226, 5.25, 20.187], [6.128, 1.35, 20.143], [1.754, 10.918, 21.816], [1.778, 7.234, 21.873], [2.369, 3.306, 21.62], [5.751, 10.88, 21.822], [5.812, 7.163, 21.772], [6.361, 3.276, 21.625], [7.592, 9.04, 21.86], [8.223, 5.122, 21.752], [8.169, 1.456, 21.667], [3.562, 9.086, 21.909], [4.232, 5.149, 21.692], [4.164, 1.475, 21.692], [7.787, 10.992, 23.359], [7.795, 7.077, 23.316], [8.342, 3.274, 23.324], [3.788, 11.002, 23.379], [3.829, 7.077, 23.297], [4.35, 3.305, 23.339], [1.502, 9.107, 23.658], [2.209, 5.144, 23.34], [2.194, 1.549, 23.455], [5.563, 8.995, 23.574], [6.195, 5.092, 23.363], [6.189, 1.512, 23.461], [8.286, 10.645, 25.726], [8.269, 7.638, 25.61], [7.996, 3.226, 25.67], [4.125, 10.825, 25.807], [4.345, 7.435, 25.639], [3.738, 3.078, 25.69]]}, "structure_relaxed_in_r2scan": {"lattice_angstrom": [[8.024, 0.0, 0.0], [0.0, 11.384, 0.0], [2.137, -1.811, 43.542]], "species": ["As", "As", "As", "As", "As", "As", "Cu", "Cu", "Cu", "Cu", "Cu", "Cu", "Cu", "Cu", "Cu", "Cu", "Cu", "Cu", "Cu", "As", "As", "Cu", "As", "As", "As", "As", "Cu", "Cu", "Cu", "In", "P", "In", "In", "In", "P", "P", "P", "P", "P", "Al", "Al", "P", "P", "Al", "Al", "In", "In", "In", "In", "P", "P", "P", "P", "Al", "P", "Al", "P", "Al", "P", "Al", "P", "In", "In", "In", "In", "P", "P", "P", "P", "Al", "P", "Al", "P", "Al", "P", "Al", "P", "In", "In", "In", "In", "P", "P", "P", "P", "Al", "P", "Al", "P", "Al", "P", "Al", "P", "In", "In", "In", "In", "P", "P", "P", "P", "Al", "P", "Al", "P", "Al", "P", "Al", "P", "P", "P", "P", "P", "In", "In", "In", "In", "Al", "Al", "P", "Al", "P", "Al", "P", "P", "P", "P", "P", "In", "P", "In", "In", "In", "Cu", "Cu", "Cu", "Cu", "As", "As", "As", "As", "Cu", "As", "As", "Cu", "Cu", "Cu", "Cu", "Cu", "Cu", "Cu", "Cu", "Cu", "Cu", "Cu", "Cu", "Cu", "As", "As", "As", "As", "As", "As", "Cu", "Cu", "Cu", "Cu", "Cu", "Cu", "Cu", "Cu", "Cu", "Cu", "Cu", "Cu", "As", "As", "As", "As", "As", "As", "Cu", "Cu", "Cu", "Cu", "Cu", "Cu", "Cu", "Cu", "Cu", "Cu", "Cu", "Cu", "As", "As", "As", "As", "As", "As", "Cu", "Cu", "Cu", "Cu", "Cu", "Cu", "Cu", "Cu", "Cu", "Cu", "Cu", "Cu"], "cartesian_positions_angstrom": [[3.946, 7.129, -17.83], [7.985, 6.827, -17.835], [4.069, 11.091, -17.647], [0.2, 10.912, -17.61], [7.635, 3.18, -17.689], [3.537, 3.244, -17.688], [6.026, 7.216, -16.527], [3.707, 5.14, -16.312], [1.925, 6.971, -16.454], [4.249, 9.208, -16.232], [8.164, 8.899, -16.309], [7.646, 5.012, -16.09], [5.646, 3.263, -16.117], [7.897, 1.455, -15.956], [3.761, 1.515, -15.947], [6.317, 10.785, -15.782], [2.15, 10.733, -15.81], [1.682, 3.41, -15.766], [4.051, 7.182, -14.929], [6.056, 8.696, -14.612], [2.075, 8.565, -14.681], [7.904, 7.119, -14.677], [5.541, 5.255, -14.611], [5.809, 1.464, -14.492], [1.821, 1.412, -14.386], [0.957, 5.146, -14.016], [7.826, 11.579, -13.798], [3.859, 11.502, -13.886], [3.28, 5.081, -13.879], [6.022, 2.705, -12.129], [0.08, 4.187, -12.052], [1.953, 8.804, -12.0], [2.043, 2.567, -11.945], [5.962, 8.816, -11.914], [7.973, 10.312, -11.958], [3.96, 10.318, -11.979], [3.982, 4.184, -11.953], [6.015, 6.954, -10.184], [2.009, 7.001, -10.186], [0.028, 5.673, -10.142], [3.995, 5.652, -10.104], [6.02, 1.324, -9.984], [1.993, 1.219, -9.855], [4.028, 11.398, -9.917], [7.989, 11.388, -9.898], [6.019, 8.456, -8.081], [2.007, 8.487, -8.08], [6.014, 2.894, -8.016], [2.0, 2.908, -7.993], [8.017, 4.452, -8.062], [4.009, 4.445, -8.031], [4.028, 10.025, -7.984], [8.009, 10.018, -7.971], [0.0, 0.0, -6.018], [6.018, 6.986, -6.018], [0.0, 5.692, -6.018], [6.018, 1.294, -6.018], [4.012, 0.0, -6.018], [2.006, 6.986, -6.018], [4.012, 5.692, -6.018], [2.006, 1.294, -6.018], [6.018, 8.538, -4.012], [6.018, 2.846, -4.012], [2.006, 8.538, -4.012], [2.006, 2.846, -4.012], [0.0, 10.09, -4.012], [0.0, 4.398, -4.012], [4.012, 10.09, -4.012], [4.012, 4.398, -4.012], [0.0, 0.0, -2.006], [6.018, 6.986, -2.006], [0.0, 5.692, -2.006], [6.018, 1.294, -2.006], [4.012, 0.0, -2.006], [2.006, 6.986, -2.006], [4.012, 5.692, -2.006], [2.006, 1.294, -2.006], [6.018, 8.538, 0.0], [6.018, 2.846, 0.0], [2.006, 8.538, 0.0], [2.006, 2.846, 0.0], [0.0, 10.09, 0.0], [0.0, 4.398, 0.0], [4.012, 10.09, 0.0], [4.012, 4.398, 0.0], [0.0, 0.0, 2.006], [6.018, 6.986, 2.006], [0.0, 5.692, 2.006], [6.018, 1.294, 2.006], [4.012, 0.0, 2.006], [2.006, 6.986, 2.006], [4.012, 5.692, 2.006], [2.006, 1.294, 2.006], [6.018, 8.538, 4.012], [6.018, 2.846, 4.012], [2.006, 8.538, 4.012], [2.006, 2.846, 4.012], [0.0, 10.09, 4.012], [0.0, 4.398, 4.012], [4.012, 10.09, 4.012], [4.012, 4.398, 4.012], [0.0, 0.0, 6.018], [6.018, 6.986, 6.018], [0.0, 5.692, 6.018], [6.018, 1.294, 6.018], [4.012, 0.0, 6.018], [2.006, 6.986, 6.018], [4.012, 5.692, 6.018], [2.006, 1.294, 6.018], [3.987, 10.017, 7.965], [0.018, 10.014, 7.964], [8.005, 4.442, 8.03], [4.006, 4.447, 8.064], [6.005, 2.896, 7.994], [1.993, 2.901, 8.017], [6.011, 8.498, 8.065], [2.006, 8.448, 8.085], [0.0, 11.375, 9.885], [3.968, 11.377, 9.888], [5.996, 1.205, 9.857], [7.984, 5.663, 10.086], [1.993, 1.318, 10.022], [4.051, 5.684, 10.129], [6.013, 7.039, 10.175], [1.997, 6.932, 10.174], [7.925, 4.23, 11.944], [-0.051, 10.271, 11.945], [3.887, 10.292, 11.953], [6.068, 2.529, 11.958], [4.162, 4.22, 12.036], [1.921, 8.641, 12.052], [5.912, 8.754, 12.084], [2.012, 2.931, 12.146], [1.869, 0.283, 12.316], [7.852, 11.559, 13.824], [7.31, 5.141, 13.898], [3.881, 11.525, 13.856], [4.991, 5.196, 14.024], [5.847, 1.452, 14.401], [1.848, 1.461, 14.519], [1.6, 5.409, 14.469], [3.904, 7.154, 14.686], [2.116, 8.778, 14.723], [6.146, 8.629, 14.71], [0.068, 7.27, 14.872], [5.73, 3.487, 15.743], [6.223, 10.804, 15.867], [7.784, 1.539, 15.95], [3.902, 1.407, 15.99], [2.258, 10.846, 16.089], [1.597, 3.429, 15.903], [3.658, 5.061, 16.108], [4.262, 8.995, 16.238], [0.325, 9.197, 16.32], [5.952, 6.948, 16.429], [7.838, 5.269, 16.33], [1.955, 7.003, 16.489], [3.713, 3.18, 17.634], [7.643, 3.31, 17.644], [4.25, 10.916, 17.674], [0.118, 11.116, 17.653], [3.976, 6.938, 17.812], [7.952, 7.249, 17.855], [2.458, 9.053, 17.982], [1.791, 4.876, 17.92], [1.787, 1.567, 17.697], [6.341, 9.23, 17.884], [5.639, 4.903, 17.844], [5.857, 1.477, 17.689], [7.72, 10.809, 20.026], [7.882, 7.108, 20.208], [8.365, 3.35, 19.946], [3.723, 10.827, 20.052], [3.715, 7.302, 20.156], [4.417, 3.322, 19.92], [1.617, 9.065, 20.2], [2.124, 5.303, 20.234], [2.137, 1.404, 20.119], [5.647, 9.045, 20.167], [6.2, 5.221, 20.187], [6.134, 1.393, 20.146], [1.76, 10.904, 21.816], [1.749, 7.248, 21.874], [2.328, 3.311, 21.662], [5.76, 10.866, 21.796], [5.775, 7.182, 21.756], [6.327, 3.283, 21.691], [7.608, 9.05, 21.869], [8.207, 5.127, 21.794], [8.18, 1.453, 21.683], [3.586, 9.096, 21.924], [4.186, 5.161, 21.689], [4.162, 1.488, 21.708], [7.83, 11.001, 23.384], [7.78, 7.087, 23.353], [8.297, 3.26, 23.364], [3.839, 11.016, 23.396], [3.819, 7.08, 23.32], [4.303, 3.32, 23.382], [1.489, 9.074, 23.664], [2.184, 5.19, 23.353], [2.173, 1.51, 23.453], [5.564, 8.983, 23.596], [6.122, 5.176, 23.355], [6.143, 1.453, 23.453], [8.299, 10.648, 25.748], [8.32, 7.666, 25.612], [7.866, 3.291, 25.709], [4.081, 10.874, 25.844], [4.454, 7.395, 25.627], [3.715, 3.052, 25.734]]}}, {"contact_face": "(110)", "contact_strains_percent": [0.1, -3.0], "area_angstrom2": 91.3, "formula": "Al24As30Cu66In28P52", "electron_barrier_eV": 1.28, "hole_barrier_eV": 0.95, "interface_energy_J_per_m2": 0.67, "k_mesh": [6, 2, 1], "largest_force_eV_per_angstrom": 0.046, "relaxation_settled": true, "thickest_mixed_layer_angstrom": 0.0, "contact_atoms": 96, "contact_atoms_over_3.6_angstrom_from_the_semiconductors": 62, "structure_from_the_learned_potential": {"lattice_angstrom": [[0.0, 5.692, 0.0], [-16.047, 0.0, 0.0], [3.987, 0.001, 40.893]], "species": ["Cu", "Cu", "Cu", "Cu", "Cu", "Cu", "As", "Cu", "Cu", "As", "As", "Cu", "As", "Cu", "Cu", "Cu", "As", "As", "Cu", "Cu", "Cu", "Cu", "Cu", "Cu", "In", "In", "P", "In", "In", "P", "P", "P", "P", "P", "P", "P", "Al", "Al", "Al", "Al", "In", "In", "In", "In", "P", "P", "P", "P", "Al", "P", "Al", "P", "Al", "P", "Al", "P", "In", "In", "In", "In", "P", "P", "P", "P", "Al", "P", "Al", "P", "Al", "P", "Al", "P", "In", "In", "In", "In", "P", "P", "P", "P", "Al", "P", "Al", "P", "Al", "P", "Al", "P", "In", "In", "In", "In", "P", "P", "P", "P", "Al", "P", "Al", "P", "Al", "P", "Al", "P", "P", "P", "P", "P", "In", "In", "In", "In", "Al", "Al", "Al", "Al", "P", "P", "P", "P", "P", "P", "P", "In", "In", "P", "In", "In", "Cu", "Cu", "Cu", "Cu", "Cu", "Cu", "As", "As", "Cu", "Cu", "Cu", "As", "Cu", "As", "As", "Cu", "Cu", "As", "Cu", "Cu", "Cu", "Cu", "Cu", "Cu", "As", "As", "As", "Cu", "Cu", "Cu", "As", "As", "As", "Cu", "Cu", "Cu", "Cu", "Cu", "Cu", "Cu", "Cu", "Cu", "As", "As", "As", "Cu", "Cu", "Cu", "As", "As", "As", "Cu", "Cu", "Cu", "Cu", "Cu", "Cu", "Cu", "Cu", "Cu", "As", "As", "As", "Cu", "Cu", "Cu", "As", "As", "As", "Cu", "Cu", "Cu"], "cartesian_positions_angstrom": [[-2.654, 0.334, -16.366], [-5.338, 0.334, -16.365], [0.046, 0.343, -16.295], [-8.041, 0.338, -16.296], [-10.639, 0.269, -16.317], [-13.403, 0.271, -16.32], [-12.022, 4.159, -15.31], [-9.312, 4.055, -15.264], [-14.723, 4.056, -15.266], [-6.65, 4.301, -15.155], [-1.341, 4.3, -15.157], [-3.992, 4.205, -15.211], [-3.994, 1.847, -14.935], [-12.022, 1.803, -14.89], [-1.355, 1.907, -14.738], [-6.647, 1.908, -14.744], [-14.575, 1.758, -14.533], [-9.47, 1.758, -14.531], [-8.008, 5.729, -13.695], [0.011, 5.73, -13.694], [-10.756, 5.567, -13.667], [-2.716, 5.81, -13.638], [-5.277, 5.819, -13.643], [-13.29, 5.569, -13.668], [-1.985, 2.702, -12.231], [-6.02, 2.696, -12.236], [-4.003, 4.432, -12.162], [-14.053, 2.87, -12.047], [-9.998, 2.871, -12.047], [-12.025, 4.493, -12.0], [-0.032, 4.376, -11.933], [-7.969, 4.375, -11.935], [-2.029, 1.282, -10.082], [-5.98, 1.282, -10.082], [-10.018, 1.283, -10.053], [-14.037, 1.283, -10.052], [-4.005, 5.634, -10.089], [-0.023, 5.685, -9.992], [-7.986, 5.685, -9.993], [-12.028, 5.703, -9.968], [-5.994, 2.834, -8.063], [-2.024, 2.833, -8.063], [-10.014, 2.846, -8.038], [-14.051, 2.847, -8.037], [-4.008, 4.407, -8.032], [-0.01, 4.394, -7.996], [-8.006, 4.394, -7.996], [-12.032, 4.386, -7.995], [-12.035, 0.0, -6.018], [-14.041, 1.294, -6.018], [-8.024, 0.0, -6.018], [-10.03, 1.294, -6.018], [-4.012, 0.0, -6.018], [-6.018, 1.294, -6.018], [-16.047, 0.0, -6.018], [-2.006, 1.294, -6.018], [-14.041, 2.846, -4.012], [-10.03, 2.846, -4.012], [-6.018, 2.846, -4.012], [-2.006, 2.846, -4.012], [-12.035, 4.398, -4.012], [-8.024, 4.398, -4.012], [-4.012, 4.398, -4.012], [-16.047, 4.398, -4.012], [-12.035, 0.0, -2.006], [-14.041, 1.294, -2.006], [-8.024, 0.0, -2.006], [-10.03, 1.294, -2.006], [-4.012, 0.0, -2.006], [-6.018, 1.294, -2.006], [-16.047, 0.0, -2.006], [-2.006, 1.294, -2.006], [-14.041, 2.846, 0.0], [-10.03, 2.846, 0.0], [-6.018, 2.846, 0.0], [-2.006, 2.846, 0.0], [-12.035, 4.398, 0.0], [-8.024, 4.398, 0.0], [-4.012, 4.398, 0.0], [-16.047, 4.398, 0.0], [-12.035, 0.0, 2.006], [-14.041, 1.294, 2.006], [-8.024, 0.0, 2.006], [-10.03, 1.294, 2.006], [-4.012, 0.0, 2.006], [-6.018, 1.294, 2.006], [-16.047, 0.0, 2.006], [-2.006, 1.294, 2.006], [-14.041, 2.846, 4.012], [-10.03, 2.846, 4.012], [-6.018, 2.846, 4.012], [-2.006, 2.846, 4.012], [-12.035, 4.398, 4.012], [-8.024, 4.398, 4.012], [-4.012, 4.398, 4.012], [-16.047, 4.398, 4.012], [-12.035, 0.0, 6.018], [-14.041, 1.294, 6.018], [-8.024, 0.0, 6.018], [-10.03, 1.294, 6.018], [-4.012, 0.0, 6.018], [-6.018, 1.294, 6.018], [-16.047, 0.0, 6.018], [-2.006, 1.294, 6.018], [-8.027, 4.378, 7.991], [-12.054, 4.387, 7.994], [-4.002, 4.386, 7.993], [-16.051, 4.399, 8.028], [-6.009, 2.839, 8.043], [-10.048, 2.841, 8.041], [-14.067, 2.826, 8.068], [-1.991, 2.827, 8.068], [-8.03, 5.688, 9.969], [-12.072, 5.671, 9.993], [-3.989, 5.672, 9.992], [-16.054, 5.618, 10.088], [-10.039, 1.268, 10.05], [-6.021, 1.269, 10.054], [-14.078, 1.266, 10.083], [-1.982, 1.267, 10.082], [-12.084, 4.356, 11.932], [-3.976, 4.357, 11.93], [-8.033, 4.474, 11.998], [-10.058, 2.847, 12.049], [-6.005, 2.854, 12.049], [-16.057, 4.411, 12.154], [-14.04, 2.682, 12.235], [-2.026, 2.678, 12.236], [-6.77, 5.549, 13.665], [-14.771, 5.775, 13.639], [-9.303, 5.547, 13.662], [-1.288, 5.783, 13.642], [-4.016, 5.707, 13.694], [-12.048, 5.706, 13.694], [-10.591, 1.737, 14.528], [-5.478, 1.738, 14.524], [-13.413, 1.88, 14.739], [-2.653, 1.882, 14.741], [-8.036, 1.782, 14.882], [-16.05, 1.821, 14.912], [-16.052, 4.174, 15.233], [-2.666, 4.277, 15.164], [-13.398, 4.275, 15.165], [-5.328, 4.034, 15.268], [-10.732, 4.033, 15.271], [-8.033, 4.138, 15.315], [-9.415, 0.252, 16.314], [-6.65, 0.256, 16.312], [-12.012, 0.322, 16.294], [-4.053, 0.318, 16.293], [-1.349, 0.315, 16.358], [-14.712, 0.313, 16.364], [-13.317, 1.938, 17.608], [-2.744, 1.939, 17.599], [-8.032, 1.865, 17.649], [-16.055, 2.066, 17.58], [-5.379, 2.01, 17.699], [-10.681, 2.008, 17.7], [-16.053, 4.433, 17.83], [-5.326, 4.393, 17.779], [-10.737, 4.392, 17.782], [-13.402, 4.317, 17.736], [-2.647, 4.317, 17.736], [-8.021, 4.253, 17.797], [-14.706, 0.437, 19.066], [-4.006, 0.352, 19.075], [-9.372, 0.318, 19.087], [-1.36, 0.437, 19.064], [-6.69, 0.318, 19.088], [-12.056, 0.348, 19.08], [-16.058, 2.013, 20.442], [-5.357, 1.946, 20.437], [-10.704, 1.945, 20.438], [-2.721, 2.081, 20.441], [-8.03, 2.009, 20.441], [-13.339, 2.08, 20.44], [-2.648, 4.455, 20.44], [-8.032, 4.383, 20.444], [-13.418, 4.454, 20.443], [-16.052, 4.406, 20.452], [-5.317, 4.317, 20.451], [-10.729, 4.317, 20.454], [-1.365, 0.44, 21.821], [-6.692, 0.32, 21.797], [-12.06, 0.352, 21.807], [-4.006, 0.353, 21.808], [-9.371, 0.322, 21.8], [-14.703, 0.438, 21.82], [-2.75, 1.95, 23.271], [-8.03, 1.875, 23.226], [-13.316, 1.95, 23.267], [-5.383, 2.018, 23.177], [-10.682, 2.02, 23.175], [-16.053, 2.078, 23.294], [-5.324, 4.403, 23.113], [-10.741, 4.404, 23.112], [-16.057, 4.446, 23.064], [-2.651, 4.329, 23.174], [-8.029, 4.263, 23.105], [-13.406, 4.33, 23.175]]}, "structure_relaxed_in_r2scan": {"lattice_angstrom": [[0.0, 5.692, 0.0], [-16.047, 0.0, 0.0], [3.987, -0.052, 40.836]], "species": ["Cu", "Cu", "Cu", "Cu", "Cu", "Cu", "As", "Cu", "Cu", "As", "As", "Cu", "As", "Cu", "Cu", "Cu", "As", "As", "Cu", "Cu", "Cu", "Cu", "Cu", "Cu", "In", "In", "P", "In", "In", "P", "P", "P", "P", "P", "P", "P", "Al", "Al", "Al", "Al", "In", "In", "In", "In", "P", "P", "P", "P", "Al", "P", "Al", "P", "Al", "P", "Al", "P", "In", "In", "In", "In", "P", "P", "P", "P", "Al", "P", "Al", "P", "Al", "P", "Al", "P", "In", "In", "In", "In", "P", "P", "P", "P", "Al", "P", "Al", "P", "Al", "P", "Al", "P", "In", "In", "In", "In", "P", "P", "P", "P", "Al", "P", "Al", "P", "Al", "P", "Al", "P", "P", "P", "P", "P", "In", "In", "In", "In", "Al", "Al", "Al", "Al", "P", "P", "P", "P", "P", "P", "P", "In", "In", "P", "In", "In", "Cu", "Cu", "Cu", "Cu", "Cu", "Cu", "As", "As", "Cu", "Cu", "Cu", "As", "Cu", "As", "As", "Cu", "Cu", "As", "Cu", "Cu", "Cu", "Cu", "Cu", "Cu", "As", "As", "As", "Cu", "Cu", "Cu", "As", "As", "As", "Cu", "Cu", "Cu", "Cu", "Cu", "Cu", "Cu", "Cu", "Cu", "As", "As", "As", "Cu", "Cu", "Cu", "As", "As", "As", "Cu", "Cu", "Cu", "Cu", "Cu", "Cu", "Cu", "Cu", "Cu", "As", "As", "As", "Cu", "Cu", "Cu", "As", "As", "As", "Cu", "Cu", "Cu"], "cartesian_positions_angstrom": [[-2.676, 0.379, -16.317], [-5.317, 0.379, -16.318], [0.041, 0.347, -16.284], [-8.035, 0.344, -16.287], [-10.642, 0.296, -16.27], [-13.399, 0.296, -16.272], [-12.021, 4.17, -15.299], [-9.296, 4.051, -15.312], [-14.745, 4.051, -15.312], [-6.628, 4.301, -15.155], [-1.365, 4.299, -15.155], [-3.998, 4.2, -15.27], [-3.996, 1.877, -14.809], [-12.021, 1.821, -14.856], [-1.323, 1.896, -14.729], [-6.677, 1.896, -14.732], [-14.61, 1.775, -14.547], [-9.434, 1.775, -14.547], [-8.026, 5.712, -13.7], [0.03, 5.712, -13.698], [-10.745, 5.614, -13.664], [-2.722, 5.798, -13.639], [-5.275, 5.802, -13.642], [-13.298, 5.615, -13.667], [-1.985, 2.697, -12.237], [-6.021, 2.695, -12.24], [-4.004, 4.434, -12.172], [-14.025, 2.852, -12.026], [-10.029, 2.85, -12.025], [-12.026, 4.508, -12.034], [-0.009, 4.343, -11.937], [-7.998, 4.342, -11.939], [-2.025, 1.274, -10.091], [-5.987, 1.274, -10.091], [-10.023, 1.27, -10.039], [-14.036, 1.271, -10.039], [-4.006, 5.626, -10.085], [-0.019, 5.666, -9.995], [-7.993, 5.665, -9.996], [-12.03, 5.694, -9.964], [-5.996, 2.823, -8.062], [-2.021, 2.824, -8.062], [-10.01, 2.844, -8.029], [-14.054, 2.844, -8.029], [-4.009, 4.394, -8.036], [-0.012, 4.384, -7.997], [-8.005, 4.384, -7.997], [-12.032, 4.373, -8.001], [-12.035, 0.0, -6.018], [-14.041, 1.294, -6.018], [-8.024, 0.0, -6.018], [-10.03, 1.294, -6.018], [-4.012, 0.0, -6.018], [-6.018, 1.294, -6.018], [-16.047, 0.0, -6.018], [-2.006, 1.294, -6.018], [-14.041, 2.846, -4.012], [-10.03, 2.846, -4.012], [-6.018, 2.846, -4.012], [-2.006, 2.846, -4.012], [-12.035, 4.398, -4.012], [-8.024, 4.398, -4.012], [-4.012, 4.398, -4.012], [-16.047, 4.398, -4.012], [-12.035, 0.0, -2.006], [-14.041, 1.294, -2.006], [-8.024, 0.0, -2.006], [-10.03, 1.294, -2.006], [-4.012, 0.0, -2.006], [-6.018, 1.294, -2.006], [-16.047, 0.0, -2.006], [-2.006, 1.294, -2.006], [-14.041, 2.846, 0.0], [-10.03, 2.846, 0.0], [-6.018, 2.846, 0.0], [-2.006, 2.846, 0.0], [-12.035, 4.398, 0.0], [-8.024, 4.398, 0.0], [-4.012, 4.398, 0.0], [-16.047, 4.398, 0.0], [-12.035, 0.0, 2.006], [-14.041, 1.294, 2.006], [-8.024, 0.0, 2.006], [-10.03, 1.294, 2.006], [-4.012, 0.0, 2.006], [-6.018, 1.294, 2.006], [-16.047, 0.0, 2.006], [-2.006, 1.294, 2.006], [-14.041, 2.846, 4.012], [-10.03, 2.846, 4.012], [-6.018, 2.846, 4.012], [-2.006, 2.846, 4.012], [-12.035, 4.398, 4.012], [-8.024, 4.398, 4.012], [-4.012, 4.398, 4.012], [-16.047, 4.398, 4.012], [-12.035, 0.0, 6.018], [-14.041, 1.294, 6.018], [-8.024, 0.0, 6.018], [-10.03, 1.294, 6.018], [-4.012, 0.0, 6.018], [-6.018, 1.294, 6.018], [-16.047, 0.0, 6.018], [-2.006, 1.294, 6.018], [-8.027, 4.368, 8.001], [-12.054, 4.379, 7.997], [-3.999, 4.379, 7.997], [-16.05, 4.388, 8.035], [-6.005, 2.838, 8.034], [-10.048, 2.838, 8.034], [-14.063, 2.817, 8.067], [-1.991, 2.818, 8.066], [-8.03, 5.682, 9.969], [-12.066, 5.654, 10.0], [-3.993, 5.655, 10.0], [-16.053, 5.614, 10.088], [-10.036, 1.26, 10.042], [-6.023, 1.261, 10.043], [-14.072, 1.262, 10.094], [-1.987, 1.263, 10.094], [-12.061, 4.327, 11.942], [-4.001, 4.328, 11.942], [-8.032, 4.493, 12.039], [-10.03, 2.834, 12.034], [-6.032, 2.837, 12.033], [-16.056, 4.417, 12.174], [-14.037, 2.68, 12.244], [-2.027, 2.679, 12.246], [-6.759, 5.588, 13.677], [-14.78, 5.771, 13.651], [-9.312, 5.586, 13.677], [-1.286, 5.772, 13.651], [-4.036, 5.686, 13.712], [-12.03, 5.686, 13.711], [-10.621, 1.75, 14.555], [-5.447, 1.749, 14.553], [-13.382, 1.868, 14.735], [-2.686, 1.869, 14.736], [-8.035, 1.792, 14.868], [-16.056, 1.848, 14.824], [-16.058, 4.17, 15.288], [-2.64, 4.271, 15.169], [-13.425, 4.271, 15.169], [-5.309, 4.023, 15.325], [-10.759, 4.023, 15.326], [-8.034, 4.141, 15.313], [-9.413, 0.266, 16.286], [-6.654, 0.268, 16.284], [-12.02, 0.316, 16.301], [-4.046, 0.314, 16.301], [-1.332, 0.348, 16.331], [-14.734, 0.347, 16.332], [-13.348, 1.946, 17.587], [-2.719, 1.946, 17.586], [-8.033, 1.894, 17.639], [-16.057, 2.08, 17.605], [-5.386, 2.011, 17.659], [-10.68, 2.01, 17.661], [-16.056, 4.434, 17.824], [-5.322, 4.399, 17.814], [-10.744, 4.398, 17.814], [-13.423, 4.341, 17.764], [-2.638, 4.341, 17.766], [-8.029, 4.293, 17.778], [-14.714, 0.437, 19.052], [-4.003, 0.382, 19.074], [-9.372, 0.348, 19.073], [-1.352, 0.438, 19.052], [-6.692, 0.35, 19.074], [-12.062, 0.381, 19.076], [-16.057, 2.017, 20.435], [-5.356, 1.968, 20.432], [-10.71, 1.967, 20.432], [-2.702, 2.08, 20.43], [-8.034, 2.036, 20.429], [-13.366, 2.079, 20.43], [-2.654, 4.455, 20.429], [-8.032, 4.418, 20.428], [-13.412, 4.454, 20.429], [-16.055, 4.427, 20.43], [-5.355, 4.356, 20.43], [-10.708, 4.355, 20.431], [-1.354, 0.431, 21.808], [-6.694, 0.348, 21.786], [-12.062, 0.38, 21.786], [-4.003, 0.381, 21.788], [-9.372, 0.348, 21.787], [-14.711, 0.431, 21.807], [-2.717, 1.937, 23.281], [-8.034, 1.886, 23.224], [-13.35, 1.937, 23.279], [-5.387, 2.003, 23.21], [-10.68, 2.003, 23.209], [-16.057, 2.07, 23.251], [-5.322, 4.389, 23.038], [-10.745, 4.389, 23.038], [-16.056, 4.423, 23.031], [-2.643, 4.33, 23.087], [-8.032, 4.284, 23.073], [-13.422, 4.33, 23.089]]}}, {"contact_face": "(001)", "contact_strains_percent": [6.5, 0.1], "area_angstrom2": 91.3, "formula": "Al24As36Cu67In28P52", "electron_barrier_eV": 1.2, "hole_barrier_eV": 1.03, "interface_energy_J_per_m2": 0.64, "k_mesh": [6, 2, 1], "largest_force_eV_per_angstrom": 0.038, "relaxation_settled": true, "thickest_mixed_layer_angstrom": 0.0, "contact_atoms": 103, "contact_atoms_over_3.6_angstrom_from_the_semiconductors": 84, "structure_from_the_learned_potential": {"lattice_angstrom": [[0.0, 5.692, 0.0], [-16.047, 0.0, 0.0], [-5.314, 0.19, 43.218]], "species": ["As", "As", "As", "As", "As", "As", "Cu", "Cu", "Cu", "Cu", "Cu", "Cu", "Cu", "Cu", "Cu", "Cu", "Cu", "Cu", "As", "Cu", "As", "As", "As", "Cu", "As", "As", "Cu", "Cu", "In", "P", "P", "In", "In", "In", "P", "P", "P", "P", "P", "Al", "Al", "P", "Al", "Al", "In", "In", "In", "In", "P", "P", "P", "P", "Al", "P", "Al", "P", "Al", "P", "Al", "P", "In", "In", "In", "In", "P", "P", "P", "P", "Al", "P", "Al", "P", "Al", "P", "Al", "P", "In", "In", "In", "In", "P", "P", "P", "P", "Al", "P", "Al", "P", "Al", "P", "Al", "P", "In", "In", "In", "In", "P", "P", "P", "P", "Al", "P", "Al", "P", "Al", "P", "Al", "P", "P", "P", "P", "P", "In", "In", "In", "In", "Al", "Al", "P", "P", "Al", "Al", "P", "P", "P", "P", "In", "In", "In", "P", "P", "In", "Cu", "Cu", "As", "As", "As", "As", "Cu", "As", "As", "Cu", "Cu", "Cu", "Cu", "Cu", "Cu", "Cu", "Cu", "Cu", "Cu", "Cu", "Cu", "As", "As", "As", "As", "As", "As", "Cu", "Cu", "Cu", "Cu", "Cu", "Cu", "Cu", "Cu", "Cu", "Cu", "Cu", "Cu", "As", "As", "As", "As", "As", "As", "Cu", "Cu", "Cu", "Cu", "Cu", "Cu", "Cu", "Cu", "Cu", "Cu", "Cu", "Cu", "As", "As", "As", "As", "As", "As", "Cu", "Cu", "Cu", "Cu", "Cu", "Cu", "Cu", "Cu", "Cu", "Cu", "Cu", "Cu"], "cartesian_positions_angstrom": [[-12.661, 1.97, -17.675], [-10.012, 4.744, -17.672], [-7.368, 1.967, -17.642], [-4.861, 4.791, -17.548], [-15.198, 4.784, -17.583], [-2.019, 1.963, -17.551], [-3.666, 3.242, -16.084], [-0.332, 3.217, -16.115], [-11.358, 0.614, -16.203], [-8.697, 0.63, -16.172], [-0.602, 0.481, -16.123], [-3.391, 0.464, -16.097], [-11.334, 3.244, -15.99], [-8.718, 3.24, -15.965], [-13.895, 3.31, -15.964], [-13.915, 0.473, -15.928], [-6.158, 3.318, -15.923], [-6.137, 0.467, -15.881], [-1.982, 4.56, -14.886], [-10.038, 4.954, -14.617], [-10.046, 1.811, -14.522], [-12.474, 4.78, -14.498], [-7.599, 4.784, -14.468], [-1.994, 2.108, -14.529], [-4.857, 1.873, -14.416], [-15.175, 1.869, -14.436], [-0.648, 0.319, -13.455], [-3.33, 0.316, -13.452], [-10.024, 2.814, -12.082], [-12.112, 4.289, -12.112], [-7.925, 4.274, -12.094], [-14.26, 2.887, -12.077], [-5.774, 2.886, -12.063], [-1.995, 2.79, -11.98], [-0.101, 4.507, -11.895], [-3.885, 4.507, -11.89], [-10.024, 1.229, -10.118], [-14.056, 1.294, -10.088], [-5.987, 1.29, -10.082], [-7.97, 5.682, -10.124], [-12.078, 5.682, -10.129], [-1.996, 1.308, -9.923], [-0.021, 5.694, -9.917], [-3.972, 5.694, -9.914], [-10.027, 2.818, -8.072], [-14.016, 2.828, -8.049], [-6.036, 2.828, -8.048], [-2.001, 2.893, -7.984], [-8.029, 4.406, -8.078], [-12.023, 4.407, -8.081], [-16.011, 4.38, -7.957], [-4.038, 4.378, -7.956], [-12.035, 0.0, -6.018], [-14.041, 1.294, -6.018], [-8.024, 0.0, -6.018], [-10.03, 1.294, -6.018], [-4.012, 0.0, -6.018], [-6.018, 1.294, -6.018], [-16.047, 0.0, -6.018], [-2.006, 1.294, -6.018], [-14.041, 2.846, -4.012], [-10.03, 2.846, -4.012], [-6.018, 2.846, -4.012], [-2.006, 2.846, -4.012], [-12.035, 4.398, -4.012], [-8.024, 4.398, -4.012], [-4.012, 4.398, -4.012], [-16.047, 4.398, -4.012], [-12.035, 0.0, -2.006], [-14.041, 1.294, -2.006], [-8.024, 0.0, -2.006], [-10.03, 1.294, -2.006], [-4.012, 0.0, -2.006], [-6.018, 1.294, -2.006], [-16.047, 0.0, -2.006], [-2.006, 1.294, -2.006], [-14.041, 2.846, 0.0], [-10.03, 2.846, 0.0], [-6.018, 2.846, 0.0], [-2.006, 2.846, 0.0], [-12.035, 4.398, 0.0], [-8.024, 4.398, 0.0], [-4.012, 4.398, 0.0], [-16.047, 4.398, 0.0], [-12.035, 0.0, 2.006], [-14.041, 1.294, 2.006], [-8.024, 0.0, 2.006], [-10.03, 1.294, 2.006], [-4.012, 0.0, 2.006], [-6.018, 1.294, 2.006], [-16.047, 0.0, 2.006], [-2.006, 1.294, 2.006], [-14.041, 2.846, 4.012], [-10.03, 2.846, 4.012], [-6.018, 2.846, 4.012], [-2.006, 2.846, 4.012], [-12.035, 4.398, 4.012], [-8.024, 4.398, 4.012], [-4.012, 4.398, 4.012], [-16.047, 4.398, 4.012], [-12.035, 0.0, 6.018], [-14.041, 1.294, 6.018], [-8.024, 0.0, 6.018], [-10.03, 1.294, 6.018], [-4.012, 0.0, 6.018], [-6.018, 1.294, 6.018], [-16.047, 0.0, 6.018], [-2.006, 1.294, 6.018], [-12.037, 4.398, 7.994], [-8.03, 4.399, 7.996], [-3.986, 4.393, 8.051], [-0.034, 4.392, 8.049], [-10.033, 2.858, 8.007], [-6.01, 2.869, 8.012], [-14.059, 2.868, 8.013], [-2.011, 2.785, 8.079], [-8.053, 5.726, 9.969], [-12.021, 5.729, 9.963], [-6.024, 1.254, 9.978], [-14.053, 1.251, 9.977], [-4.05, 5.654, 10.092], [-16.029, 5.652, 10.089], [-10.035, 1.355, 10.039], [-2.015, 1.226, 10.136], [-12.06, 4.554, 11.956], [-8.012, 4.552, 11.965], [-6.246, 2.794, 11.939], [-13.826, 2.794, 11.935], [-10.038, 3.018, 11.997], [-4.14, 4.265, 12.05], [-15.935, 4.255, 12.041], [-2.018, 2.866, 12.083], [-12.783, 5.159, 14.051], [-7.297, 5.159, 14.065], [-7.494, 1.956, 14.266], [-12.567, 1.957, 14.255], [-4.715, 4.918, 14.31], [-15.374, 4.919, 14.295], [-10.032, 1.871, 14.399], [-10.031, 5.036, 14.526], [-2.031, 2.028, 14.519], [-6.043, 3.382, 15.726], [-14.041, 3.387, 15.7], [-0.679, 0.561, 15.792], [-3.362, 0.553, 15.811], [-13.968, 0.73, 15.887], [-0.607, 3.489, 15.798], [-3.435, 3.492, 15.819], [-6.115, 0.729, 15.915], [-8.637, 3.525, 15.855], [-11.445, 3.538, 15.842], [-8.674, 0.558, 16.181], [-11.407, 0.553, 16.168], [-15.404, 2.01, 17.376], [-4.68, 2.01, 17.405], [-10.048, 2.119, 17.514], [-2.012, 4.84, 17.412], [-7.223, 4.811, 17.506], [-12.867, 4.815, 17.493], [-10.045, 4.647, 17.627], [-7.351, 2.262, 17.637], [-15.384, 4.974, 17.476], [-12.74, 2.267, 17.602], [-4.702, 4.974, 17.513], [-2.011, 2.166, 17.446], [-12.583, 5.054, 19.859], [-9.97, 2.18, 19.924], [-2.018, 5.035, 19.784], [-15.29, 2.175, 19.763], [-7.37, 5.047, 19.885], [-4.724, 2.193, 19.807], [-9.987, 4.852, 20.001], [-7.346, 1.997, 20.024], [-15.37, 4.842, 19.878], [-12.643, 1.996, 19.98], [-4.689, 4.843, 19.925], [-2.031, 1.995, 19.85], [-11.27, 0.624, 21.6], [-8.595, 3.496, 21.617], [-0.623, 0.626, 21.434], [-13.965, 3.498, 21.482], [-5.945, 0.577, 21.567], [-3.288, 3.454, 21.491], [-11.397, 3.474, 21.589], [-8.717, 0.594, 21.622], [-0.734, 3.443, 21.419], [-14.098, 0.574, 21.478], [-6.065, 3.5, 21.57], [-3.399, 0.629, 21.481], [-12.719, 4.942, 23.127], [-9.99, 2.093, 23.146], [-1.99, 4.931, 23.06], [-15.39, 2.075, 22.993], [-7.314, 4.931, 23.251], [-4.665, 2.083, 23.085], [-10.002, 4.725, 23.305], [-7.307, 1.858, 23.276], [-15.422, 4.715, 23.163], [-12.764, 1.884, 23.2], [-4.64, 4.724, 23.256], [-1.994, 1.884, 23.166], [-12.72, 4.893, 25.545], [-10.165, 1.874, 25.514], [-1.9, 4.874, 25.493], [-15.319, 2.351, 25.35], [-7.306, 4.686, 25.672], [-4.445, 1.869, 25.454]]}, "structure_relaxed_in_r2scan": {"lattice_angstrom": [[0.0, 5.692, 0.0], [-16.047, 0.0, 0.0], [-5.317, 0.179, 43.171]], "species": ["As", "As", "As", "As", "As", "As", "Cu", "Cu", "Cu", "Cu", "Cu", "Cu", "Cu", "Cu", "Cu", "Cu", "Cu", "Cu", "As", "Cu", "As", "As", "As", "Cu", "As", "As", "Cu", "Cu", "In", "P", "P", "In", "In", "In", "P", "P", "P", "P", "P", "Al", "Al", "P", "Al", "Al", "In", "In", "In", "In", "P", "P", "P", "P", "Al", "P", "Al", "P", "Al", "P", "Al", "P", "In", "In", "In", "In", "P", "P", "P", "P", "Al", "P", "Al", "P", "Al", "P", "Al", "P", "In", "In", "In", "In", "P", "P", "P", "P", "Al", "P", "Al", "P", "Al", "P", "Al", "P", "In", "In", "In", "In", "P", "P", "P", "P", "Al", "P", "Al", "P", "Al", "P", "Al", "P", "P", "P", "P", "P", "In", "In", "In", "In", "Al", "Al", "P", "P", "Al", "Al", "P", "P", "P", "P", "In", "In", "In", "P", "P", "In", "Cu", "Cu", "As", "As", "As", "As", "Cu", "As", "As", "Cu", "Cu", "Cu", "Cu", "Cu", "Cu", "Cu", "Cu", "Cu", "Cu", "Cu", "Cu", "As", "As", "As", "As", "As", "As", "Cu", "Cu", "Cu", "Cu", "Cu", "Cu", "Cu", "Cu", "Cu", "Cu", "Cu", "Cu", "As", "As", "As", "As", "As", "As", "Cu", "Cu", "Cu", "Cu", "Cu", "Cu", "Cu", "Cu", "Cu", "Cu", "Cu", "Cu", "As", "As", "As", "As", "As", "As", "Cu", "Cu", "Cu", "Cu", "Cu", "Cu", "Cu", "Cu", "Cu", "Cu", "Cu", "Cu"], "cartesian_positions_angstrom": [[-12.701, 1.982, -17.638], [-10.018, 4.735, -17.623], [-7.347, 1.983, -17.607], [-4.862, 4.801, -17.52], [-15.202, 4.792, -17.556], [-2.011, 1.97, -17.529], [-3.652, 3.251, -16.089], [-0.345, 3.228, -16.111], [-11.372, 0.618, -16.21], [-8.69, 0.631, -16.183], [-0.603, 0.519, -16.084], [-3.389, 0.502, -16.068], [-11.347, 3.238, -15.973], [-8.716, 3.231, -15.952], [-13.924, 3.316, -15.943], [-13.925, 0.48, -15.936], [-6.13, 3.324, -15.905], [-6.133, 0.471, -15.883], [-1.983, 4.572, -14.899], [-10.04, 4.966, -14.634], [-10.047, 1.797, -14.544], [-12.504, 4.79, -14.535], [-7.577, 4.788, -14.506], [-1.994, 2.122, -14.529], [-4.842, 1.87, -14.44], [-15.197, 1.865, -14.455], [-0.652, 0.321, -13.438], [-3.332, 0.316, -13.44], [-10.023, 2.81, -12.095], [-12.116, 4.284, -12.146], [-7.922, 4.271, -12.128], [-14.268, 2.888, -12.059], [-5.765, 2.89, -12.048], [-1.992, 2.732, -11.992], [-0.121, 4.486, -11.891], [-3.865, 4.486, -11.887], [-10.024, 1.228, -10.129], [-14.063, 1.284, -10.089], [-5.98, 1.281, -10.086], [-7.97, 5.675, -10.132], [-12.077, 5.674, -10.137], [-1.998, 1.297, -9.906], [-0.025, 5.682, -9.911], [-3.97, 5.68, -9.908], [-10.027, 2.813, -8.081], [-14.006, 2.824, -8.052], [-6.045, 2.824, -8.051], [-2.001, 2.889, -7.982], [-8.034, 4.403, -8.083], [-12.019, 4.405, -8.085], [-16.008, 4.368, -7.953], [-4.042, 4.367, -7.952], [-12.035, 0.0, -6.018], [-14.041, 1.294, -6.018], [-8.024, 0.0, -6.018], [-10.03, 1.294, -6.018], [-4.012, 0.0, -6.018], [-6.018, 1.294, -6.018], [-16.047, 0.0, -6.018], [-2.006, 1.294, -6.018], [-14.041, 2.846, -4.012], [-10.03, 2.846, -4.012], [-6.018, 2.846, -4.012], [-2.006, 2.846, -4.012], [-12.035, 4.398, -4.012], [-8.024, 4.398, -4.012], [-4.012, 4.398, -4.012], [-16.047, 4.398, -4.012], [-12.035, 0.0, -2.006], [-14.041, 1.294, -2.006], [-8.024, 0.0, -2.006], [-10.03, 1.294, -2.006], [-4.012, 0.0, -2.006], [-6.018, 1.294, -2.006], [-16.047, 0.0, -2.006], [-2.006, 1.294, -2.006], [-14.041, 2.846, 0.0], [-10.03, 2.846, 0.0], [-6.018, 2.846, 0.0], [-2.006, 2.846, 0.0], [-12.035, 4.398, 0.0], [-8.024, 4.398, 0.0], [-4.012, 4.398, 0.0], [-16.047, 4.398, 0.0], [-12.035, 0.0, 2.006], [-14.041, 1.294, 2.006], [-8.024, 0.0, 2.006], [-10.03, 1.294, 2.006], [-4.012, 0.0, 2.006], [-6.018, 1.294, 2.006], [-16.047, 0.0, 2.006], [-2.006, 1.294, 2.006], [-14.041, 2.846, 4.012], [-10.03, 2.846, 4.012], [-6.018, 2.846, 4.012], [-2.006, 2.846, 4.012], [-12.035, 4.398, 4.012], [-8.024, 4.398, 4.012], [-4.012, 4.398, 4.012], [-16.047, 4.398, 4.012], [-12.035, 0.0, 6.018], [-14.041, 1.294, 6.018], [-8.024, 0.0, 6.018], [-10.03, 1.294, 6.018], [-4.012, 0.0, 6.018], [-6.018, 1.294, 6.018], [-16.047, 0.0, 6.018], [-2.006, 1.294, 6.018], [-12.035, 4.394, 7.999], [-8.028, 4.396, 8.001], [-3.99, 4.394, 8.056], [-0.029, 4.393, 8.054], [-10.031, 2.856, 8.015], [-6.007, 2.864, 8.02], [-14.058, 2.866, 8.018], [-2.009, 2.792, 8.076], [-8.053, 5.724, 9.977], [-12.014, 5.725, 9.971], [-6.023, 1.251, 9.99], [-14.046, 1.25, 9.984], [-4.042, 5.65, 10.1], [-16.027, 5.651, 10.095], [-10.034, 1.354, 10.048], [-2.011, 1.236, 10.127], [-12.056, 4.569, 11.988], [-8.013, 4.566, 11.997], [-6.243, 2.819, 11.925], [-13.823, 2.82, 11.916], [-10.038, 3.016, 12.007], [-4.134, 4.26, 12.072], [-15.935, 4.258, 12.062], [-2.011, 2.852, 12.085], [-12.786, 5.156, 14.104], [-7.286, 5.161, 14.115], [-7.505, 1.959, 14.258], [-12.547, 1.955, 14.238], [-4.718, 4.923, 14.339], [-15.357, 4.925, 14.327], [-10.03, 1.86, 14.412], [-10.029, 5.037, 14.532], [-2.02, 2.031, 14.541], [-6.051, 3.368, 15.737], [-14.02, 3.365, 15.708], [-0.672, 0.561, 15.798], [-3.355, 0.56, 15.81], [-13.949, 0.752, 15.897], [-0.589, 3.492, 15.799], [-3.44, 3.493, 15.814], [-6.121, 0.751, 15.921], [-8.64, 3.518, 15.831], [-11.43, 3.528, 15.82], [-8.665, 0.554, 16.169], [-11.405, 0.553, 16.154], [-15.41, 2.008, 17.358], [-4.652, 2.004, 17.383], [-10.042, 2.11, 17.485], [-2.008, 4.825, 17.371], [-7.215, 4.809, 17.495], [-12.855, 4.806, 17.484], [-10.041, 4.632, 17.612], [-7.382, 2.272, 17.636], [-15.366, 4.965, 17.471], [-12.688, 2.269, 17.606], [-4.7, 4.972, 17.498], [-2.009, 2.148, 17.444], [-12.602, 5.055, 19.865], [-9.978, 2.181, 19.913], [-2.018, 5.032, 19.761], [-15.302, 2.174, 19.757], [-7.364, 5.026, 19.878], [-4.725, 2.185, 19.795], [-10.004, 4.842, 19.984], [-7.346, 2.002, 20.028], [-15.36, 4.837, 19.885], [-12.668, 1.999, 19.984], [-4.692, 4.831, 19.916], [-2.026, 1.996, 19.863], [-11.271, 0.628, 21.577], [-8.601, 3.512, 21.609], [-0.62, 0.623, 21.426], [-13.967, 3.5, 21.477], [-5.952, 0.573, 21.546], [-3.285, 3.449, 21.476], [-11.397, 3.463, 21.573], [-8.707, 0.576, 21.597], [-0.728, 3.452, 21.415], [-14.1, 0.583, 21.474], [-6.066, 3.505, 21.556], [-3.396, 0.626, 21.468], [-12.704, 4.946, 23.104], [-9.987, 2.09, 23.103], [-2.002, 4.938, 23.039], [-15.386, 2.078, 22.98], [-7.314, 4.93, 23.234], [-4.66, 2.083, 23.049], [-10.035, 4.76, 23.274], [-7.303, 1.887, 23.228], [-15.427, 4.723, 23.154], [-12.775, 1.902, 23.177], [-4.62, 4.74, 23.221], [-1.979, 1.901, 23.137], [-12.728, 4.855, 25.521], [-10.166, 1.868, 25.472], [-1.911, 4.837, 25.47], [-15.334, 2.342, 25.336], [-7.31, 4.726, 25.655], [-4.483, 1.866, 25.409]]}}], "run_times": ["structure search with the learned potential PET-MAD, 6 runs (103 to 211 atoms): 427 to 1,324 s each on 16 vCPUs (AMD EPYC, Intel Xeon).", "r²SCAN relaxation in our DFT code, 4 runs (103 to 211 atoms): 80 to 861 s each on 16 vCPUs (AMD EPYC, Intel Xeon).", "r²SCAN single point in our DFT code (103 atoms): 441 s on 16 vCPUs (AMD EPYC).", "r²SCAN single point in our DFT code, 3 runs (200 to 211 atoms): 175 to 410 s each on 60 vCPUs (AMD EPYC, Intel Xeon)."]}